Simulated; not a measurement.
{"formula": "La7Ni3", "space_group": "P6_3mc", "property": "electric field gradients and quadrupole couplings", "method": {"name": "r²SCAN", "program": "our DFT code", "known_error": "In our tests on 74 crystals, 83 quadrupole couplings of various elements lay typically 10% from the measured ones, and within 25% four times in five, though small ones can be far off."}, "notes": ["The gradients are for atoms at rest. Vzz is the tensor's principal value of largest size. A coupling is the size of eQVzz/h, for the isotope's tabulated quadrupole moment Q (Stone, IAEA, INDC(NDS)-0833, 2021). A site's number counts its element's sites in the structure's order.", "The gradient at Ni is less sure than the known error says. In our repeats of gradients over 0.3 × 10²¹ V/m² that passed our other checks, our DFT code's and VASP's sizes differed by over a quarter at 17 of 48 sites of Ni and 12 of 44 of Ir, against 4% of all others."], "caution": "Some of these results are doubtful; see the notes after them.", "values": {"sites": {"La1": {"Vzz_1e21_V_per_m2": -8.98, "asymmetry": 0.0, "Vzz_axis": "along c", "isotope": "139La", "quadrupole_coupling_size_MHz": 44.7, "highest_NQR_line_MHz": 9.58}, "La2": {"Vzz_1e21_V_per_m2": 6.79, "asymmetry": 0.69, "Vzz_axis": "at 80° to its shortest bond (to Ni)", "isotope": "139La", "quadrupole_coupling_size_MHz": 33.8, "highest_NQR_line_MHz": 6.88}, "La3": {"Vzz_1e21_V_per_m2": -6.63, "asymmetry": 0.69, "Vzz_axis": "at right angles to c", "isotope": "139La", "quadrupole_coupling_size_MHz": 33.0, "highest_NQR_line_MHz": 6.72}, "Ni": {"Vzz_1e21_V_per_m2": 5.53, "asymmetry": 0.98, "isotope": "61Ni", "quadrupole_coupling_size_MHz": 21.7, "highest_NQR_line_MHz": 12.4}}}, "structure": {"cell": {"a": 10.026, "c": 6.533}, "sites": [["La", "2b", "1/3", "2/3", 0], ["La", "6c", 0.1257, 0.8743, 0.2274], ["La", "6c", 0.4627, 0.5373, 0.546], ["Ni", "6c", 0.1873, 0.8127, 0.7703]], "relaxed_in": "r²SCAN", "starting_structure": "a measured one from the Crystallography Open Database"}, "ground_state": {"method": "r²SCAN", "program": "our DFT code", "energy_above_hull_meV_per_atom": 0, "magnetic_order": "none"}, "notes_on_the_results": {"notes": ["At Ni, a coarser mesh of k-points may change the gradient by up to a quarter, or by 0.04 × 10²¹ V/m² where it is small.", "Where the asymmetry is near 1, Vzz's sign and axis say little."]}, "run_times": {"this_property": ["Our DFT code, r²SCAN single point with electric field gradients, 2 runs (20 atoms): 20 s (200 k-points) and 46 s (490 k-points) on 16 vCPUs (AMD EPYC)."]}}